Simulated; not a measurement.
{"formula": "Rb2N2Cl", "space_group": "C2/m", "property": "magnetic ground state among collinear orders", "method": {"name": "r²SCAN+rVV10", "program": "dft", "known_error": "On insulators without a U in our tests, it told rightly whether a magnet has a net moment or is an antiferromagnet in 124 of 135, missed measured ordered moments by 0.4 μB on average, and gave an order to 9 of 22 that really have none. Its competing phases and elements may have used any of our builds. Put on one zero, their energies agreed within 0.13 meV per atom in nine of ten, but about one magnetic run in fifty ended in another state."}, "notes": ["The moments are spins alone, and a site's is that within a sphere whose radius is about 0.4 of its atom's shortest bond."], "caution": "Some of these results are doubtful; see the notes after them.", "structure": {"cell": {"a": 7.846, "b": 4.578, "c": 8.231, "beta": 114.55}, "sites": [["Rb", "4i", 0.2255, 0, 0.7431], ["N", "4i", 0.4542, 0, 0.5407], ["Cl", "2a", 0, 0, 0]], "relaxed_in": "r²SCAN+rVV10", "starting_structure": "a calculated one from the Alexandria database"}, "values": {"magnetic_order": "antiferromagnetic", "kind_of_order_is_decided_in_this_method": true, "net_moment_μB_per_formula_unit": 0.0, "site_moments_μB": {"N": [0.13, -0.13]}, "list_of_orders": [{"order": "the ground state's order", "energy_meV_per_magnetic_atom": -9.3}, {"order": "parallel spins", "energy_meV_per_magnetic_atom": 0}, {"order": "no moments", "energy_meV_per_magnetic_atom": 36}]}, "ground_state": {"method": "r²SCAN+rVV10", "program": "dft", "energy_above_hull_meV_per_atom": 13}, "notes_on_the_results": {"notes": ["By their coarse meshes of k-points, the list's energies can be several meV off.", "Spins are parallel out to 1.17 Å, and opposed in half of the N–N pairs at 3.76 Å and in half at 4.54 Å. The spins form alternating (111) layers, 3.2 Å apart.", "This is the lowest state found from six collinear starts. The list's distances and energies, per N, are from rougher runs with fewer k-points, on the structure relaxed from parallel spins. With the two compared states relaxed and with the full k-points, this state lies 11.2 meV per N below parallel spins. Most of the moment lies outside the spheres of the atoms that count as magnetic, so these energies aren't couplings between those atoms' spins. In the list, the states at 0 and +36 are metals.", "In its magnetic order, a distortion strains the crystal by up to 0.5%, which is averaged out in the structure that is given.", "In r²SCAN+rVV10, a gap as narrow as this crystal's is often half the real one, or less."]}}